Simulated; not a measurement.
{"formula": "Fe3PdAl4", "space_group": "P2/m", "property": "electric field gradients and quadrupole couplings", "method": {"name": "r²SCAN", "program": "our DFT code", "known_error": "In our tests on 74 crystals, none a known magnet or with a U, 83 quadrupole couplings lay typically 10% from the measured ones, but small ones can be far off, and in four salts with nearly degenerate d orbitals Fe's Mössbauer splittings were mostly 1.6 to 3 times too large."}, "notes": ["The gradients are for atoms at rest. Vzz is the tensor's principal value of largest size. A coupling is the size of eQVzz/h, for the isotope's tabulated quadrupole moment Q (Stone, IAEA, INDC(NDS)-0833, 2021). A site's number counts its element's sites in the structure's order.", "The gradient at Pd is what is left of large parts that cancel. In our repeats of gradients over 0.3 × 10²¹ V/m² that passed our other checks, our DFT code's and VASP's sizes differed by over a quarter at 3 of 36 sites of Pd and 12 of 55 of Pt.", "The gradients are those of the magnetic state, whose order, uneven filling of the orbitals or slight distortion can give a site a gradient or an asymmetry that the structure's symmetry forbids. Where it makes a site's atoms differ, the largest is given. An NQR line leaves out the hyperfine field of that order, which would split it.", "The remaining notes are on the crystal's structure and ground state.", "r²SCAN puts the magnetic metals Cr, Fe and Co too low in energy beside many of their compounds, so one that has been made can seem unstable, most of all where that element is among its competing phases.", "r²SCAN can give a metal moments that are too large, or that the real one lacks, and can choose the wrong order."], "caution": "Some of these results are doubtful; see the notes after them.", "structure": {"cell": {"a": 4.15, "b": 3.039, "c": 8.285, "beta": 94.22}, "sites": [["Fe", "1a", 0, 0, 0], ["Fe", "2m", 0.4626, 0, 0.2405], ["Pd", "1c", 0, 0, 0.5], ["Al", "1e", 0.5, 0.5, 0], ["Al", "1h", 0.5, 0.5, 0.5], ["Al", "2n", 0.0295, 0.5, 0.7547]], "relaxed_in": "r²SCAN", "starting_structure": "a calculated one from the Alexandria database"}, "values": {"sites": {"Fe1": {"Vzz_1e21_V_per_m2": 1.93, "asymmetry": 0.77}, "Fe2": {"Vzz_1e21_V_per_m2": -1.6, "asymmetry": 0.53}, "Pd": {"Vzz_1e21_V_per_m2": 4.49, "asymmetry": 0.45, "isotope": "105Pd", "quadrupole_coupling_size_MHz": 71.6, "highest_NQR_line_MHz": 20.7}, "Al1": {"Vzz_1e21_V_per_m2": 0.71, "asymmetry": 0.41, "Vzz_axis": "at 83° to its shortest bond (to Fe)", "isotope": "27Al", "quadrupole_coupling_size_MHz": 2.52, "highest_NQR_line_MHz": 0.732}, "Al2": {"Vzz_1e21_V_per_m2": -0.45, "asymmetry": 0.64, "Vzz_axis": "at 87° to its shortest bond (to Pd)", "isotope": "27Al", "quadrupole_coupling_size_MHz": 1.58, "highest_NQR_line_MHz": 0.444}, "Al3": {"Vzz_1e21_V_per_m2": 0.61, "asymmetry": 0.75, "Vzz_axis": "at 38° to its shortest bond (to Fe)", "isotope": "27Al", "quadrupole_coupling_size_MHz": 2.15, "highest_NQR_line_MHz": 0.592}}}, "ground_state": {"method": "r²SCAN", "program": "our DFT code", "energy_above_hull_meV_per_atom": 40, "magnetic_order": "antiferromagnetic"}, "notes_on_the_results": {"notes": ["By Löwdin's projections, Al1's p orbital along the axis of Vzz holds 0.81 electrons, and the two across it 0.85 each on average; Al2's p orbital along the axis of Vzz holds 0.83 electrons, and the two across it 0.79 each on average; Al3's p orbital along the axis of Vzz holds 0.79 electrons, and the two across it 0.84 each on average. These counts move charge from anions to cations, so they compare only between sites with like neighbours, and to about 0.03 electron. In our tests an imbalance of under 0.2 electron followed the gradient poorly.", "At Fe1, Fe2 and Pd, a coarser mesh of k-points may change the gradient by up to a quarter, or by 0.04 × 10²¹ V/m² where it is small.", "The remaining notes are on the crystal's structure and ground state.", "The crystal's relaxation began in space group Pmmm with 8 atoms in the primitive cell, and didn't keep that symmetry."]}, "run_times": {"this_property": ["Our DFT code, r²SCAN single point with electric field gradients, 2 runs (16 atoms, spin-polarised): 29 s (384 k-points) and 58 s (968 k-points) on 16 vCPUs (AMD EPYC).", "Our DFT code, r²SCAN single point (16 atoms, 384 k-points, spin-polarised): 41 s on 16 vCPUs (AMD EPYC).", "Together these used 34 vCPU-minutes."]}}